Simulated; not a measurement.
{"formula": "Ga5Al", "space_group": "P2_1/m", "property": "Bader charges", "method": {"name": "r²SCAN, with Bader's analysis of the density", "program": "our DFT code", "known_error": "In our tests on over 100 crystals, our DFT code's and VASP's mean charges of an element differed by 0.01 e in the median, and by about 0.3 e at most, in perchlorates, where our DFT code's match a calculation with all the electrons."}, "notes": ["Sites are numbered by element in the order of the structure's list, and are given only where an element's atoms differ by 0.05 e or more.", "A Bader charge is not an oxidation state: in a salt it's usually smaller, and in an alloy it also counts how the atoms share the space.", "Our own script averages the atoms' charges, and gives any maximum of the density on a bond between two like atoms of a non-metal or metalloid to those atoms.", "Electrons between the atoms, as in an electride, count as an atom's unless the density has a maximum there."], "caution": "The crystal's structure or ground state is in some doubt; see the notes after the results.", "values": {"mean_charges_e": {"Ga": -0.17, "Al": 0.86}, "charges_of_unlike_sites_e": {"Ga1": -0.23, "Ga2": -0.08, "Ga3": -0.24}, "mean_basin_volumes_Å3": {"Ga": 18.8, "Al": 13.6}}, "structure": {"cell": {"a": 4.206, "b": 9.842, "c": 5.51, "beta": 109.13}, "sites": [["Ga", "2e", 0.2332, 0.25, 0.4332], ["Ga", "4f", 0.23, 0.5823, 0.4337], ["Ga", "4f", 0.2334, 0.5847, 0.934], ["Al", "2e", 0.2224, 0.25, 0.9306]], "relaxed_in": "r²SCAN", "starting_structure": "a calculated one from the Alexandria database"}, "ground_state": {"method": "r²SCAN", "program": "our DFT code", "energy_above_hull_meV_per_atom": 89, "magnetic_order": "none"}, "notes_on_the_results": {"notes": ["The remaining notes are on the crystal's structure and ground state.", "The crystal's relaxation moved far from the starting structure."]}, "run_times": {"this_property": ["Our DFT code, r²SCAN single point with Bader charges (12 atoms, 432 k-points): 16 s on 16 vCPUs (AMD EPYC)."]}}